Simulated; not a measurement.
{"formula": "RuIr2Te6", "space_group": "C2/m", "property": "band gap", "method": {"name": "HSE06, without phonons or spin–orbit coupling, but for the values that name the coupling", "program": "dft", "known_error": "In our tests HSE06 closed several narrow gaps, of up to 0.3 eV, and an optical one of 0.75 eV. A zero can also be false where the real crystal has a lower symmetry."}, "notes": ["The calculation keeps the crystal's symmetry, so it could miss a gap that needs orbitals or charges to order, or atoms to pair."], "caution": "The crystal's structure or ground state is in some doubt; see the notes after the results.", "structure": {"cell": {"a": 19.938, "b": 4.027, "c": 5.388, "beta": 91}, "sites": [["Ru", "2a", 0, 0, 0], ["Ir", "4i", 0.3409, 0, 0.4878], ["Te", "4i", 0.1191, 0, 0.7898], ["Te", "4i", 0.2157, 0, 0.2636], ["Te", "4i", 0.4573, 0, 0.7185]], "relaxed_in": "r²SCAN", "starting_structure": "a calculated one, made by putting other elements into a structure from the Materials Project or the Crystallography Open Database and relaxing it with the learned potential PET-OMat"}, "values": {"band_gap_eV": 0.0, "band_gap_with_spin_orbit_eV": 0.0}, "ground_state": {"method": "r²SCAN", "program": "dft", "energy_above_hull_meV_per_atom": 16, "band_gap_eV": 0.0, "band_gap_with_spin_orbit_eV": 0.0, "magnetic_order": "none"}, "notes_on_the_results": {"notes": ["The valence and conduction bands overlap, by at least 0.18 eV.", "When HSE06 is made self-consistent with spin–orbit coupling, any gap is still under 0.05 eV.", "The remaining notes are on the crystal's structure and ground state.", "The ground state's bands, in r²SCAN, touch or overlap only slightly, and that functional can close a real gap."]}, "run_times": {"this_property": ["HSE06 single point with band energies (9 atoms, 100 k-points, bands at 12 k-points): 28 s on 16 vCPUs (AMD EPYC 9R45).", "HSE06 single point (9 atoms, 100 k-points): 27 s on 16 vCPUs (AMD EPYC).", "HSE06+SOC single point with band energies (9 atoms, 100 k-points, bands at 2 k-points): 3.3 min on 32 vCPUs (AMD EPYC).", "Together these used 2.0 vCPU-hours."]}}